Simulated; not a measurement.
{"formula": "NbVMo3", "space_group": "Cmcm", "property": "Bader charges", "method": {"name": "r²SCAN, with Bader's analysis of the density", "program": "our DFT code", "known_error": "In our tests on over 100 crystals, our DFT code's and VASP's mean charges of an element differed by 0.01 e in the median, and by about 0.3 e at most, in perchlorates, where our DFT code's match a calculation with all the electrons."}, "notes": ["Sites are numbered by element in the order of the structure's list, and are given only where an element's atoms differ by 0.05 e or more.", "A Bader charge is not an oxidation state: in a salt it's usually smaller, and in an alloy it also counts how the atoms share the space.", "Our own script averages the atoms' charges, and gives any maximum of the density on a bond between two like atoms of a non-metal or metalloid to those atoms.", "Electrons between the atoms, as in an electride, count as an atom's unless the density has a maximum there."], "structure": {"cell": {"a": 4.443, "b": 15.691, "c": 4.452}, "sites": [["Nb", "4c", 0, 0.0527, 0.25], ["V", "4c", 0, 0.2493, 0.25], ["Mo", "4c", 0, 0.4466, 0.25], ["Mo", "4c", 0, 0.6537, 0.25], ["Mo", "4c", 0, 0.8472, 0.25]], "relaxed_in": "r²SCAN", "starting_structure": "a calculated one from the Alexandria database"}, "values": {"mean_charges_e": {"Nb": 0.51, "V": 0.68, "Mo": -0.4}, "charges_of_unlike_sites_e": {"Mo1": -0.27, "Mo2": -0.46, "Mo3": -0.46}, "mean_basin_volumes_Å3": {"Nb": 14.6, "V": 11.1, "Mo": 17.3}}, "ground_state": {"method": "r²SCAN", "program": "our DFT code", "energy_above_hull_meV_per_atom": 33, "magnetic_order": "none"}, "run_times": {"this_property": ["Our DFT code, r²SCAN single point with Bader charges (10 atoms, 576 k-points): 46 s on 4 vCPUs (AMD EPYC)."]}}